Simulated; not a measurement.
{"series": "Substitutes for B, and its vacancy, at the perfect screw dislocation (glide set) in c-BN", "what_changes": "the defect", "about": "These values are gathered from the members' own records, and the series may have further members that aren't given here. A pair of members is compared in the methods that have both. The methods disagree on it if two put it in opposite orders, each by more than any stated margin, and it's otherwise too close to tell if one is within that margin. Signs are counted likewise. A percentage is null where the mean size is within the margin. Agreement between methods doesn't show that they're right.", "quantities": [{"quantity": "the binding energy at the best place found, with the Fermi level at mid-gap unless a note says otherwise, in eV (positive for attraction)", "methods_and_checks": ["Plane-wave PAW DFT, on periodic arrays of dislocations 1 to 4 nm apart. r²SCAN relaxed the structures, and the other methods are single points. This kind of calculation missed its small check against measurements. In Si, r²SCAN binds neutral O 44% and neutral B 90% more strongly than measured, and neutral Au 53% more weakly, though measurements average over sites. A weaker check of sites, mostly against images of nitride alloys, passed with 9 of 10: in eight cases in GaN, AlN and diamond (four from one experiment) r²SCAN puts the solute on the observed side of the core, as its size alone would, and in GaN it picks the dislocation that gathers more Al, but not the one that gathers more Mg. Binding energies in other hosts, and the charge levels, are unchecked."], "members": [{"member": "vacancy", "note": "Its charge is −1 at the core and −2 in the perfect crystal.", "r²SCAN": 2.44, "HSE06": 3.07, "dielectric-dependent r²SCAN hybrid": 3.0}, {"member": "Li", "note": "Its charge is −2 at the core and −2 in the perfect crystal.", "r²SCAN": 1.8, "HSE06": 1.82, "dielectric-dependent r²SCAN hybrid": 1.83}, {"member": "Be", "note": "Its charge is −1 at the core and −1 in the perfect crystal.", "r²SCAN": 0.71, "HSE06": 0.72, "dielectric-dependent r²SCAN hybrid": 0.72}, {"member": "C", "note": "Its charge is −1 at the core and +1 in the perfect crystal.", "r²SCAN": 1.45, "HSE06": 1.04, "dielectric-dependent r²SCAN hybrid": 1.19}, {"member": "N", "note": "Its charge is −1 at the core and 0 in the perfect crystal.", "r²SCAN": 4.72, "HSE06": 4.39, "dielectric-dependent r²SCAN hybrid": 4.6}, {"member": "Na", "note": "Its charge is 0 at the core and −2 in the perfect crystal.", "r²SCAN": 2.55, "HSE06": 3.18, "dielectric-dependent r²SCAN hybrid": 2.92}, {"member": "Mg", "note": "Its charge is −1 at the core and −1 in the perfect crystal.", "r²SCAN": 1.79, "HSE06": 1.79, "dielectric-dependent r²SCAN hybrid": 1.81}, {"member": "Al", "r²SCAN": 1.07, "HSE06": 1.09, "dielectric-dependent r²SCAN hybrid": 1.08}, {"member": "Si", "note": "Its charge is +1 at the core and +1 in the perfect crystal.", "r²SCAN": 1.0, "HSE06": 1.01, "dielectric-dependent r²SCAN hybrid": 1.02}, {"member": "Ca", "note": "Its charge is −1 at the core and −1 in the perfect crystal.", "r²SCAN": 3.31, "HSE06": 3.29, "dielectric-dependent r²SCAN hybrid": 3.4}, {"member": "Sc", "r²SCAN": 2.86, "HSE06": 2.85, "dielectric-dependent r²SCAN hybrid": 2.93}, {"member": "Ti", "note": "Its charge is +1 at the core and +1 in the perfect crystal.", "r²SCAN": 2.35, "HSE06": 2.32, "dielectric-dependent r²SCAN hybrid": 2.36}, {"member": "V", "r²SCAN": 2.03, "HSE06": 2.04, "dielectric-dependent r²SCAN hybrid": 2.06}, {"member": "Cr", "r²SCAN": 2.91, "HSE06": 2.92, "dielectric-dependent r²SCAN hybrid": 3.0}, {"member": "Mn", "r²SCAN": 2.56, "HSE06": 2.59, "dielectric-dependent r²SCAN hybrid": 2.68}, {"member": "Fe", "note": "Its record lists doubts.", "r²SCAN": 2.06, "HSE06": 1.73, "dielectric-dependent r²SCAN hybrid": 1.49}, {"member": "Co", "note": "Its charge is −1 at the core and −1 in the perfect crystal.", "r²SCAN": 1.4, "HSE06": 1.44, "dielectric-dependent r²SCAN hybrid": 1.47}, {"member": "Ni", "note": "Its charge is −1 at the core and −1 in the perfect crystal.", "r²SCAN": 2.07, "HSE06": 2.05, "dielectric-dependent r²SCAN hybrid": 2.08}, {"member": "Cu", "note": "Its charge is −1 at the core and −1 in the perfect crystal.", "r²SCAN": 1.93, "HSE06": 1.65, "dielectric-dependent r²SCAN hybrid": 1.59}, {"member": "Zn", "note": "Its charge is −1 at the core and −1 in the perfect crystal.", "r²SCAN": 1.26, "HSE06": 1.29, "dielectric-dependent r²SCAN hybrid": 1.3}, {"member": "Ga", "r²SCAN": 1.06, "HSE06": 1.08, "dielectric-dependent r²SCAN hybrid": 1.07}, {"member": "Ge", "note": "Its charge is +1 at the core and +1 in the perfect crystal.", "r²SCAN": 1.13, "HSE06": 1.15, "dielectric-dependent r²SCAN hybrid": 1.16}, {"member": "Y", "r²SCAN": 3.51, "HSE06": 3.5, "dielectric-dependent r²SCAN hybrid": 3.66}, {"member": "Cd", "note": "Its charge is −1 at the core and −1 in the perfect crystal.", "r²SCAN": 2.09, "HSE06": 2.06, "dielectric-dependent r²SCAN hybrid": 2.12}, {"member": "In", "r²SCAN": 2.01, "HSE06": 1.97, "dielectric-dependent r²SCAN hybrid": 2.02}, {"member": "Sn", "note": "Its charge is +1 at the core and +1 in the perfect crystal.", "r²SCAN": 1.96, "HSE06": 1.92, "dielectric-dependent r²SCAN hybrid": 1.99}], "agreement": {"margin": 0.03, "all methods": {"on_each_member's_sign": {"agree": 26, "disagree": 0}, "on_each_pair's_order": {"agree": 293, "disagree": 18, "too_close_to_tell": 14}}, "HSE06 against r²SCAN": {"on_each_member's_sign": {"agree": 26, "disagree": 0}, "on_each_pair's_order": {"agree": 297, "disagree": 16, "too_close_to_tell": 12}, "mean_difference": -0.00269, "mean_absolute_difference_as_percent_of_the_mean_size": 5.6, "mean_absolute_difference_in_changes_between_members_as_percent_of_their_mean_size": 20.4}, "dielectric-dependent r²SCAN hybrid against r²SCAN": {"on_each_member's_sign": {"agree": 26, "disagree": 0}, "on_each_pair's_order": {"agree": 298, "disagree": 12, "too_close_to_tell": 15}, "mean_difference": 0.02, "mean_absolute_difference_as_percent_of_the_mean_size": 5.7, "mean_absolute_difference_in_changes_between_members_as_percent_of_their_mean_size": 19.3}}}]}